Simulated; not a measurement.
{"formula": "NiS2", "space_group": "Pa-3", "property": "the band gap in LAK, TASK, mTASK or HLE17, semilocal stand-ins for a hybrid", "method": {"name": "a meta-GGA made for gaps, starting from the crystal as relaxed in r²SCAN", "program": "VASP 6.6.1", "settings": {"functional": "HLE17"}, "run_in": "HLE17", "in_general": "Each meta-GGA is self-consistent on the ground state's structure and magnetic order, without spin–orbit coupling. In our tests against measured gaps, mean errors for s–p semiconductors and wide-gap insulators were: TASK +0.1 and −0.5 eV, mTASK +0.4 and +0.5, LAK −0.2 and −2.4, HLE17 −0.3 and −1.7, and r²SCAN −0.6 and −2.5. All were low for oxides with empty d shells, and TASK averaged −0.7 in oxides and fluorides. VASP gives the levels, and our own scripts find the band edges. Any check in GPAW calls Libxc through a wrapper of our own for LAK and HLE17, and makes some of its PAW files afresh.", "caveats": ["HLE17's authors scaled its exchange and correlation empirically, partly to match semiconductors' measured band gaps, and this crystal may have been among those used."]}, "structure": {"cell": {"a": 5.695}, "sites": [["Ni", "4a", 0, 0, 0], ["S", "8c", 0.3953, 0.3953, 0.3953]], "relaxed_in": "r²SCAN", "starting_structure": "a measured one from the Crystallography Open Database"}, "values": {"band_gap_in_HLE17_in_eV": 0.54, "excess_of_the_least_direct_gap_over_the_band_gap_in_HLE17_in_eV": 0.23}, "notes_on_the_results": {"notes": ["Band gap in HLE17, by VASP, on the structure and in the magnetic order that r²SCAN gave: 0.54 eV, indirect. The least direct gap is 0.77 eV. That is in the zone of the magnetic cell, which is twice as large as the crystal's primitive cell and folds its bands.", "Band gap in r²SCAN itself, by our DFT code in the ground state: 0.55 eV, indirect.", "Moments within atomic spheres in HLE17: Ni 1.30 μB (r²SCAN has 1.30), S 0.06 to 0.17 μB (r²SCAN has 0.07)."]}, "run_times": {"this_calculation": ["VASP, HLE17 ground state and band-edge search, including its r²SCAN start (24 atoms, 4×4×4 k-mesh, spin-polarised): 95 min on 16 vCPUs (AMD EPYC)."]}}